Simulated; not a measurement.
{"formula": "SnGe7Te8", "space_group": "R3m", "property": "surface energy and band edges", "of": {"face": "(0 0 0 1)", "terminations": ["half a plane of Sn, with 4 Te at 2.10 Å beneath it as cut", "half a plane of Sn, with 3 Ge at 0.14 Å beneath it as cut"]}, "method": {"name": "r²SCAN+rVV10 on a slab", "program": "dft"}, "notes": ["The cut leaves half of one plane on each side, and a face that ends in a whole plane can have very different values.", "The cut breaks 4.9 Sn–Te (2.98 to 3.23 Å) bonds per nm², besides 14.7 Ge–Te (3.28 to 3.30 Å) contacts, for the two new faces together.", "The slab's two sides differ, so its energy and stress are their means, and any pair of numbers is in the order of the terminations.", "The slab is bare and stoichiometric. A learned potential (PET-OMat) chose its cut.", "The values leave out spin–orbit coupling.", "The remaining notes are on the crystal's structure and ground state.", "The ground state's two gaps alone don't show whether spin–orbit coupling has inverted the bands."], "caution": "Some of these results are doubtful; see the notes after them.", "structure": {"cell": {"a": 8.415, "c": 21.837}, "sites": [["Sn", "3a", 0, 0, 0], ["Ge", "3a", 0, 0, 0.4979], ["Ge", "9b", 0.1672, 0.8328, 0.3267], ["Ge", "9b", 0.1662, 0.8338, 0.8279], ["Te", "3a", 0, 0, 0.2611], ["Te", "3a", 0, 0, 0.7614], ["Te", "9b", 0.1619, 0.8381, 0.5923], ["Te", "9b", 0.1685, 0.8315, 0.0964]], "relaxed_in": "r²SCAN+rVV10", "starting_structure": "an ordered model of a disordered alloy, made by putting other elements into a structure from the Materials Project or the Crystallography Open Database and relaxing it with the learned potential PET-OMat", "slab": {"atoms": 96, "thickness_A": 21.8, "surface_cell": {"a": 8.42, "b": 14.58, "gamma": 90.0}}}, "values": {"mean_surface_energy_J_per_m2": null, "ionisation_energy_eV": null, "electron_affinity_eV": null}, "ground_state": {"method": "r²SCAN+rVV10", "program": "dft", "energy_above_hull_meV_per_atom": 30, "magnetic_order": "none"}, "notes_on_the_results": {"notes": ["As cut, the slab seems to have an electric field inside, from a polar cut or from charge that passes between its sides, and it wasn't relaxed. Another termination of this face needn't have one. Such a field tilts a slab's levels, and makes its energy depend on its thickness. So its figures are unreliable, and none is given as a value.", "The remaining notes are on the crystal's structure and ground state.", "In r²SCAN+rVV10, a gap as narrow as this crystal's is often half the real one, or less."], "on_the_method": {"known_error": "None applies, since it gives no value."}}, "run_times": {"this_property": ["The learned potential PET-OMat, first guess at the structure, which DFT may not use (16 atoms): 10 s on 4 vCPUs (Intel Xeon).", "The learned potential PET-OMat, screening and relaxations of candidate slabs, 5 runs (at most 128 atoms): from 44 s (1 face) to 3.5 min (13 faces) on 16 vCPUs, summing to 7.8 min.", "r²SCAN+rVV10 single point, 29 runs: from 15 s (48 atoms, 4 k-points, cell with vacuum) to 6.6 min (96 atoms, 28 k-points, cell with vacuum) on 16 vCPUs, summing to 48 min.", "r²SCAN+rVV10 single point, 6 runs: from 32 s (16 atoms, 80 k-points) to 2.8 min (32 atoms, 40 k-points) on 4 vCPUs, summing to 8.1 min.", "r²SCAN+rVV10 relaxation in a fixed cell (48 atoms, 9 k-points, cell with vacuum, 5 steps): 6 s on one H100 GPU.", "r²SCAN+rVV10 relaxation in a fixed cell, 7 runs (cell with vacuum): from 58 s (48 atoms, 9 k-points, 5 steps) to 3.3 min (80 atoms, 9 k-points, 6 steps) on 16 vCPUs (AMD EPYC), summing to 14 min.", "r²SCAN+rVV10 single point with band energies, 4 runs (80 atoms, cell with vacuum): from 4.2 min (12 k-points, bands at 17 k-points) to 5.0 min (8 k-points, bands at 15 k-points) on 16 vCPUs, summing to 18 min.", "r²SCAN+rVV10 single point with band energies (16 atoms, 50 k-points, bands at 1 k-point): 17 s on 4 vCPUs (AMD EPYC).", "HSE06 single point with band energies (16 atoms, 50 k-points, bands at 3 k-points): 63 s on 16 vCPUs (AMD EPYC).", "HSE06 single point, 4 runs (48 atoms, 4 k-points, cell with vacuum): 31 to 87 min each on 32 vCPUs (AMD EPYC), summing to 4.2 h.", "Together these used 158 vCPU-hours and 6 s of an H100.", "These runs were for 9 cuts of its faces together."]}}